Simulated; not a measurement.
{"formula": "CrN", "space_group": "Fm-3m", "property": "surface energy and band edges", "of": {"face": "(1 1 1)", "termination": "half a plane of N, with Cr at 1.21 Å beneath it as cut"}, "method": {"name": "r²SCAN on a slab, with HSE06 for the band edges that are marked so", "program": "dft", "known_error": "Magnets with a gap are untested, and on ten faces of other crystals ionisation energies were on average 0.8 eV too low in r²SCAN and 0.4 eV off in HSE06, and up to 1.7 and 1.1 too low."}, "notes": ["The slab was started in the crystal's magnetic order, and no other was tried at the face.", "The band edges are the crystal's own, and leave out the face's states in the gap.", "The moments are sizes, for each element's outermost atoms, however deep those lie. Each is within a sphere whose radius is about 0.4 of its atom's shortest bond, so a change in that bond at the face changes the value by that alone.", "The cut leaves half of one plane on each side, and a face that ends in a whole plane can have very different values.", "The cut breaks 40.8 Cr–Cr (2.85 to 3.01 Å) and 40.8 Cr–N (2.06 to 2.08 Å) bonds per nm², for the two new faces together.", "The slab's atoms weren't shaken in DFT, so any distortion that orders the orbitals at the face may have been missed. In our tests with a U on six faces whose ions have a choice of orbitals, shaking lowered two surface energies, by 12 and 23%.", "The slab is bare and stoichiometric. A learned potential (PET-OMat) chose its cut and starting positions, from which r²SCAN relaxed it, with its middle held. A reconstruction may have been missed.", "The remaining notes are on the crystal's structure and ground state.", "r²SCAN can choose the wrong magnetic order, or give one to a crystal that really has none."], "caution": "Some of these results are doubtful; see the notes after them.", "values": {"surface_energy_J_per_m2": 3.48, "ionisation_energy_eV": 6.0, "electron_affinity_eV": 5.71, "ionisation_energy_hse06_eV": 6.73, "electron_affinity_hse06_eV": 5.26, "gap_at_face_eV": 0.17, "filled_surface_states_above_valence_top_eV": 0.12, "tensile_surface_stress_averaged_over_directions_N_per_m": 0.6, "outer_atoms_move_out_from_slab_middle_A": {"N": -0.23}, "moment_within_spheres_of_topmost_atoms_μB": {"Cr": 1.99}, "their_moment_within_spheres_in_the_crystal_μB": {"Cr": 2.33}}, "structure": {"cell": {"a": 4.142}, "sites": [["Cr", "4a", 0, 0, 0], ["N", "4b", 0.5, 0.5, 0.5]], "relaxed_in": "r²SCAN", "starting_structure": "a measured one from the Crystallography Open Database", "slab": {"atoms": 64, "thickness_A": 19.3, "surface_cell": {"a": 5.1, "b": 5.76, "gamma": 90.0}}}, "ground_state": {"method": "r²SCAN", "program": "dft", "energy_above_hull_meV_per_atom": 0, "magnetic_order": "antiferromagnetic"}, "notes_on_the_results": {"notes": ["Relaxed in the learned potential, the crystal itself gains a little by distorting, which may have lowered this surface energy by up to 0.22 J/m².", "Another cut of this face gives 3.19 J/m².", "The remaining notes are on the crystal's structure and ground state.", "In its magnetic order, a distortion strains the crystal by up to 1.7% and shifts atoms by up to 0.08 Å, which is averaged out in the structure that is given.", "Calculated moments can open a gap as narrow as this crystal's in one that is really a metal, as r²SCAN's do in TaSe₂, though a real gap may also be wider."]}, "run_times": {"this_property": ["The learned potential PET-OMat, first guess at the structure, which DFT may not use (8 atoms): 10 s on 4 vCPUs (AMD EPYC).", "The learned potential PET-OMat, screening and relaxations of candidate slabs, 4 runs (at most 96 atoms): from 36 s (1 face) to 1.9 min (7 faces) on 16 vCPUs, summing to 3.8 min.", "r²SCAN relaxation in a fixed cell, 8 runs (spin-polarised, cell with vacuum): from 3.3 min (48 atoms, 15 k-points, 6 steps) to 21 min (104 atoms, 12 k-points, 4 steps) on 16 vCPUs, summing to 84 min.", "r²SCAN single point, 13 runs (spin-polarised): from 30 s (8 atoms, 540 k-points) to 10 min (104 atoms, 20 k-points, cell with vacuum) on 16 vCPUs, summing to 36 min.", "r²SCAN single point, 2 runs (8 atoms, spin-polarised): 27 s (456 k-points) and 46 s (420 k-points) on 4 vCPUs (AMD EPYC).", "r²SCAN single point with band energies, 4 runs (spin-polarised, cell with vacuum): from 5.6 min (72 atoms, 24 k-points, bands at 29 k-points) to 49 min (104 atoms, 20 k-points, bands at 20 k-points) on 16 vCPUs (AMD EPYC), summing to 68 min.", "r²SCAN single point with band energies, 2 runs (8 atoms, bands at 1 k-point, spin-polarised): 15 s (108 k-points) and 19 s (256 k-points) on 4 vCPUs (AMD EPYC).", "HSE06 single point with band energies (8 atoms, 108 k-points, bands at 8 k-points, spin-polarised): 84 s on 16 vCPUs (Intel Xeon).", "HSE06 single point, 3 runs (12 k-points, spin-polarised, cell with vacuum): from 26 min (40 atoms) to 61 min (48 atoms) on 16 vCPUs (AMD EPYC), summing to 1.9 h.", "HSE06 single point, unfinished (72 atoms, 6 k-points, spin-polarised, cell with vacuum): 6.3 h on 16 vCPUs (Intel Xeon).", "Together these used 183 vCPU-hours.", "These runs were for 4 cuts of its faces together."]}}